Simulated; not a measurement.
{"series": "Core levels of the products of the adsorption of the compounds MCl3 on bare Rh(111)", "what_changes": "the central atom M", "about": "These values are gathered from the members' own records, and the series may have further members that aren't given here. A pair of members is compared in the methods that have both. The methods disagree on it if two put it in opposite orders, each by more than any stated margin, and it's otherwise too close to tell if one is within that margin. Signs are counted likewise. A percentage is null where the mean size is within the margin. Agreement between methods doesn't show that they're right.", "quantities": [{"quantity": "shift of the named atom's line from the free molecule's, in eV", "methods_and_checks": ["Plane-wave PAW DFT in VASP 6.6.1, as the difference of total energies with and without a core hole, corrected on a surface for the hole's periodic images. Each functional takes the same structure, which r²SCAN+rVV10 in our DFT code relaxed, mostly from a learned potential's proposal. Each element's binding energies are tied to one measured line, so the functionals' agreement on their size shows little, and it's their changes between members that test them. The runs have a frozen core, and on our test molecules r²SCAN's 2p shifts of Al, Si, P and S were on average 6 to 7% larger than all-electron PySCF's, by up to 0.6 eV, and some metals' were off by as large a share or more. A small shift whose initial- and final-state parts nearly cancel can be off by a larger one. A member with unlike atoms of an element gives the sort that its note names. Unless the quantity names an element, that atom can be of another element from one member to the next, as the one that binds comes first. Outside metals each face has its own zero, its vacuum level, so a change of binding energy between faces includes that of their potentials, and spectra wouldn't show it as it stands. Members can differ in their site and coverage, and their own records have the known errors."], "members": [{"member": "BCl3", "note": "1s of B in BCl2, bonded to 2 Cl, and to 2 Rh of the surface; counted from free BCl3's B bonded to 3 Cl; its sort is unchecked against measurements", "r²SCAN": -4.97, "RPBE": -4.78, "PBEsol": -4.48}, {"member": "AlCl3", "note": "2p3/2 of Al in AlCl2, bonded to 2 Cl, and to 3 Rh of the surface; counted from free AlCl3's Al bonded to 3 Cl; its sort is unchecked against measurements", "r²SCAN": -4.28, "RPBE": -4.21, "PBEsol": -3.96}, {"member": "PCl3", "note": "2p3/2 of P, bonded to 3 Rh of the surface; counted from free PCl3's P bonded to 3 Cl; its sort is unchecked against measurements", "r²SCAN": -6.22, "RPBE": -6.07, "PBEsol": -5.72}, {"member": "InCl3", "note": "3d5/2 of In in ClIn, bonded to Cl, and to 3 Rh of the surface; counted from free InCl3's In bonded to 3 Cl; its sort is unchecked against measurements", "r²SCAN": -4.3, "RPBE": -4.2, "PBEsol": -3.99}], "agreement": {"margin": 0.1, "all methods": {"on_each_member's_sign": {"agree": 4, "disagree": 0}, "on_each_pair's_order": {"agree": 5, "disagree": 0, "too_close_to_tell": 1}}, "RPBE against r²SCAN": {"on_each_member's_sign": {"agree": 4, "disagree": 0}, "on_each_pair's_order": {"agree": 5, "disagree": 0, "too_close_to_tell": 1}, "mean_difference": 0.127, "mean_absolute_difference_as_percent_of_the_mean_size": 2.6, "mean_absolute_difference_in_changes_between_members_as_percent_of_their_mean_size": 6.3}, "PBEsol against r²SCAN": {"on_each_member's_sign": {"agree": 4, "disagree": 0}, "on_each_pair's_order": {"agree": 5, "disagree": 0, "too_close_to_tell": 1}, "mean_difference": 0.405, "mean_absolute_difference_as_percent_of_the_mean_size": 8.2, "mean_absolute_difference_in_changes_between_members_as_percent_of_their_mean_size": 11.4}}}, {"quantity": "Cl 2p3/2 binding energy from the Fermi level, in eV", "methods_and_checks": ["Plane-wave PAW DFT in VASP 6.6.1, as the difference of total energies with and without a core hole, corrected on a surface for the hole's periodic images. Each functional takes the same structure, which r²SCAN+rVV10 in our DFT code relaxed, mostly from a learned potential's proposal. Each element's binding energies are tied to one measured line, so the functionals' agreement on their size shows little, and it's their changes between members that test them. The runs have a frozen core, and on our test molecules r²SCAN's 2p shifts of Al, Si, P and S were on average 6 to 7% larger than all-electron PySCF's, by up to 0.6 eV, and some metals' were off by as large a share or more. A small shift whose initial- and final-state parts nearly cancel can be off by a larger one. A member with unlike atoms of an element gives the sort that its note names. Unless the quantity names an element, that atom can be of another element from one member to the next, as the one that binds comes first. Outside metals each face has its own zero, its vacuum level, so a change of binding energy between faces includes that of their potentials, and spectra wouldn't show it as it stands. Members can differ in their site and coverage, and their own records have the known errors."], "members": [{"member": "BCl3", "note": "2p3/2 of Cl, bonded to 3 Rh of the surface; its sort is unchecked against measurements", "r²SCAN": 198.63, "RPBE": 198.71, "PBEsol": 198.77}, {"member": "AlCl3", "note": "2p3/2 of Cl, bonded to 3 Rh of the surface; its sort is unchecked against measurements", "r²SCAN": 198.74, "RPBE": 198.81, "PBEsol": 198.87}, {"member": "PCl3", "note": "2p3/2 of Cl, bonded to 3 Rh of the surface; its sort is unchecked against measurements", "r²SCAN": 198.49, "RPBE": 198.58, "PBEsol": 198.65}, {"member": "GaCl3", "note": "2p3/2 of Cl, bonded to 3 Rh of the surface; its sort is unchecked against measurements", "r²SCAN": 198.61, "RPBE": 198.7, "PBEsol": 198.75}, {"member": "InCl3", "note": "2p3/2 of Cl, bonded to 3 Rh of the surface; its sort is unchecked against measurements", "r²SCAN": 198.63, "RPBE": 198.71, "PBEsol": 198.77}], "agreement": {"margin": 0.1, "all methods": {"on_each_member's_sign": {"agree": 5, "disagree": 0}, "on_each_pair's_order": {"agree": 4, "disagree": 0, "too_close_to_tell": 6}}, "RPBE against r²SCAN": {"on_each_member's_sign": {"agree": 5, "disagree": 0}, "on_each_pair's_order": {"agree": 5, "disagree": 0, "too_close_to_tell": 5}, "mean_difference": 0.082, "mean_absolute_difference_as_percent_of_the_mean_size": 0.0, "mean_absolute_difference_in_changes_between_members_as_percent_of_their_mean_size": 9.6}, "PBEsol against r²SCAN": {"on_each_member's_sign": {"agree": 5, "disagree": 0}, "on_each_pair's_order": {"agree": 4, "disagree": 0, "too_close_to_tell": 6}, "mean_difference": 0.142, "mean_absolute_difference_as_percent_of_the_mean_size": 0.1, "mean_absolute_difference_in_changes_between_members_as_percent_of_their_mean_size": 11.5}}}, {"quantity": "shift from the substrate's own line, of a surface atom that the species has changed, in eV", "methods_and_checks": ["Plane-wave PAW DFT in VASP 6.6.1, as the difference of total energies with and without a core hole, corrected on a surface for the hole's periodic images. Each functional takes the same structure, which r²SCAN+rVV10 in our DFT code relaxed, mostly from a learned potential's proposal. Each element's binding energies are tied to one measured line, so the functionals' agreement on their size shows little, and it's their changes between members that test them. The runs have a frozen core, and on our test molecules r²SCAN's 2p shifts of Al, Si, P and S were on average 6 to 7% larger than all-electron PySCF's, by up to 0.6 eV, and some metals' were off by as large a share or more. A small shift whose initial- and final-state parts nearly cancel can be off by a larger one. A member with unlike atoms of an element gives the sort that its note names. Unless the quantity names an element, that atom can be of another element from one member to the next, as the one that binds comes first. Outside metals each face has its own zero, its vacuum level, so a change of binding energy between faces includes that of their potentials, and spectra wouldn't show it as it stands. Members can differ in their site and coverage, and their own records have the known errors."], "members": [{"member": "BCl3", "note": "3d5/2 of surface Rh bonded to 9 Rh, and to B of the species; its sort is unchecked against measurements", "r²SCAN": -0.37, "RPBE": -0.37, "PBEsol": -0.39}, {"member": "AlCl3", "note": "3d5/2 of surface Rh bonded to 9 Rh, and to Al of the species; its sort is unchecked against measurements", "r²SCAN": -0.3, "RPBE": -0.32, "PBEsol": -0.34}, {"member": "PCl3", "note": "3d5/2 of surface Rh bonded to 9 Rh, and to P of the species; its sort is unchecked against measurements", "r²SCAN": -0.16, "RPBE": -0.18, "PBEsol": -0.2}, {"member": "GaCl3", "note": "3d5/2 of surface Rh bonded to 9 Rh, and to Cl of the species; its sort is unchecked against measurements", "r²SCAN": -0.29, "RPBE": -0.3, "PBEsol": -0.29}, {"member": "InCl3", "note": "3d5/2 of surface Rh bonded to 9 Rh, and to Cl of the species; its sort is unchecked against measurements", "r²SCAN": -0.32, "RPBE": -0.32, "PBEsol": -0.31}], "agreement": {"margin": 0.1, "all methods": {"on_each_member's_sign": {"agree": 5, "disagree": 0}, "on_each_pair's_order": {"agree": 3, "disagree": 0, "too_close_to_tell": 7}}, "RPBE against r²SCAN": {"on_each_member's_sign": {"agree": 5, "disagree": 0}, "on_each_pair's_order": {"agree": 4, "disagree": 0, "too_close_to_tell": 6}, "mean_difference": -0.01, "mean_absolute_difference_as_percent_of_the_mean_size": 3.5, "mean_absolute_difference_in_changes_between_members_as_percent_of_their_mean_size": null}, "PBEsol against r²SCAN": {"on_each_member's_sign": {"agree": 5, "disagree": 0}, "on_each_pair's_order": {"agree": 3, "disagree": 0, "too_close_to_tell": 7}, "mean_difference": -0.018, "mean_absolute_difference_as_percent_of_the_mean_size": 7.6, "mean_absolute_difference_in_changes_between_members_as_percent_of_their_mean_size": null}}}]}